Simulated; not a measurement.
{"film": "amorphous In–Ga–Zn oxide (In:Ga:Zn = 4:2:3)", "defect": "one added H", "method": "Plane-wave PAW DFT in VASP 6.6.1, with the potentials In_d, Ga_d_GW, Zn, O and H, at 450 eV, in a periodic amorphous cell of about 72 metal atoms, made self-consistent at the one k-point (¼, ¼, ¼). Each run begins with a rough one in PBEsol, which in a charged cell gives a BRMIX warning, as it starts from neutral atoms. Every run is a single point at a structure that r²SCAN relaxed in our DFT code, in a cell that a learned potential had quenched. A defect's structure is a minimum from a search about one site. It needn't be the lowest there, nor its charge the stable one. The cell has one defect for about 100 O, and a uniform background cancels any charge. Its O are matched to the perfect film's by the least movement, which also names any vacant site, and a distance from the defect is from the nearest of that site and its H. r²SCAN and LAK are meta-GGAs, and HSE06 is a screened hybrid. A quadrupole coupling, as NMR sees it, is C_Q = eQV_zz/h, where V_zz is the largest principal value in size of the electric field gradient at the nucleus, with the atoms at rest and no spin. η is that tensor's asymmetry, from 0 to 1, and near 1 the sign of C_Q means little. Q is 2.85783 for ²H, −25.58 for ¹⁷O, 772 for ¹¹⁵In, 107 for ⁷¹Ga and 122 for ⁶⁷Zn, in mb (Pyykkö, Mol. Phys. 116, 1328, 2018), the last good to 8%. The cores are frozen, so their polarisation is left out. The atoms described are any H, any hydroxyl's O, the nearest metal to any H on metal and, where electrons are trapped, the nearby metal or pair of metals whose spheres gain most s electrons in r²SCAN. Beside an H, those must also match the metals that hold the electrons in our DFT code. If that leaves no O or no metal, the most changed one is added, which is that within 4 Å whose 1s level the defect moves most, up or down. In, Ga and Zn count as bonded to O within 2.65, 2.35 and 2.5 Å, and to H within 2.45, 2.2 and 2.25, and H to O within 1.3.", "film's_making": "The film is modelled by 6 cubic, periodic and stoichiometric cells of 168 atoms, with no surface and no hydrogen of their own. A learned potential cooled each from a melt, at 10 K/ps from 1,900 to 700 K, at no pressure. 2 more of this film's cells were dropped for beginning to crystallise. r²SCAN relaxed the cells to zero pressure, though a cube keeps a shear stress of about 1 GPa, and aged them: it put a vacancy (neutral, and +2) or a proton at each O, or a hydride beside each metal atom, relaxed, undid that and relaxed again, and kept any form that was over 0.04 eV lower with no O–O or metal–metal bond. A wider search can still find lower ones. A sputtered or ALD film isn't made so, and its structure may differ.", "known_errors": "Against PySCF's r²SCAN with all electrons in 11 small molecules, the gradients at In, Ga and Zn were on average 10 to 12% too small with the usual potentials, and 2 to 4% with semicore ones, which free the next s and p shells. With either they were about 4% too small at O, and 3% too large at H. In four cells of amorphous InGaZnO₄, semicore potentials raised In's by 10%, Ga's by 9% and Zn's by 4%. No value here is corrected for that. In five defects' cells with the usual potentials, a cutoff of 600 eV or four k-points moved an element's in r²SCAN by under 1% on average. No larger cell was tried, and no second code has repeated a film.", "lab_check": "Against seven measured couplings of Zn, Ga and O in crystalline oxides and hydroxides, r²SCAN's median miss was 20%, which misses our bar of 15%, LAK's 20% and HSE06's 18%. r²SCAN's were 20 to 26% too small at three Ga, 43% at the one Zn, and up to 17% too large at three O. With semicore potentials, which we tried afterwards, its median miss was 18%. We found none at In or H, or in a film.", "series": "Quadrupole couplings: added H atoms in amorphous In–Ga–Zn oxide (In:Ga:Zn = 4:2:3)", "cell": {"name": "cell 6, site 136", "atoms_with_no_defect": "In32 Ga16 Zn24 O96", "side_Å": 13.03, "film's_density_g/cm³": 6.04}, "charge": "−1", "hydrogen_is": "a hydroxyl", "atoms_within_4_Å_of_the_defect_or_described_below,_by_their_numbers_in_this_cell,_xyz_in_Å": "H 168: 0.00 0.00 0.00; O 141: 0.57 -0.78 0.12; O 100: -1.65 1.67 0.07; Zn 59: 2.03 -0.18 1.33; In 0: -0.75 -2.29 1.11; O 106: -0.71 -0.60 -2.55; In 28: 1.19 -1.25 -2.19; In 31: -2.29 0.44 -1.60; O 98: 2.20 0.58 -1.82; O 136: -2.07 -2.15 -0.55; O 163: -1.95 -0.94 2.29; O 139: 1.04 -0.33 3.02; Ga 34: -0.72 -0.06 3.31; Ga 36: -2.43 1.96 1.72; Zn 57: -1.41 3.33 -1.07; O 151: -1.23 1.72 3.15; In 15: 2.00 2.62 -1.94; O 140: 3.11 1.31 2.10; O 122: 2.77 -2.46 -1.45; In 12: 0.59 -3.60 3.23", "about_this_form": ["In r²SCAN this form's highest filled level lies over the conduction edge or within 0.3 eV of it, so in a larger cell the band may take its electrons.", "Its H is bonded as at charge +1, and metals nearby trap the two further electrons. Except in Ga-rich films with no In, such forms nearly always lie over their site's form at +1 in HSE06, even with the Fermi level at the conduction edge.", "The film doesn't go back once this defect is undone, so its changes include a lasting rearrangement."], "nuclei": [{"nucleus": "²H of atom 168", "is": "a hydroxyl's H", "neighbours_(and_how_many_O_each_metal_has)": "nearest O at 0.973 and 2.35 Å; its O has Zn at 1.99 Å (4 O), In at 2.24 Å (4 O), In at 2.44 Å (6 O)", "C_Q_MHz": {"r²SCAN": 0.28, "LAK": 0.28, "HSE06": 0.281}, "η": {"r²SCAN": 0.03, "LAK": 0.03, "HSE06": 0.03}}, {"nucleus": "¹⁷O of atom 141", "is": "a hydroxyl's O", "neighbours_(and_how_many_O_each_metal_has)": "Zn at 1.99 Å (4 O), In at 2.24 Å (4 O), In at 2.44 Å (6 O); H at 0.973 Å", "from_the_defect_Å": 0.97, "in_the_perfect_film": "Zn at 1.87 Å (4 O), In at 2.04 Å (5 O), In at 2.12 Å (5 O)", "moved_from_there_Å": 0.17, "in_the_perfect_film_in_r²SCAN": {"C_Q_MHz": 4.67, "η": 0.52}, "C_Q_MHz": {"r²SCAN": -6.26, "LAK": -6.56, "HSE06": -6.25}, "η": {"r²SCAN": 0.38, "LAK": 0.37, "HSE06": 0.38}}, {"nucleus": "¹¹⁵In of atom 12", "is": "a metal with a share of the trapped electrons", "neighbours": "O at 2.08, 2.15 and 2.16 Å; nearest metal In at 2.83 Å", "from_the_defect_Å": 4.87, "in_the_perfect_film": "O at 2.05, 2.11, 2.11, 2.16 and 2.35 Å; nearest metal Zn at 3.26 Å", "moved_from_there_Å": 0.34, "s_electrons_gained_in_r²SCAN": 0.18, "in_the_perfect_film_in_r²SCAN": {"C_Q_MHz": -204, "η": 0.67}, "C_Q_MHz": {"r²SCAN": 282, "LAK": 285, "HSE06": 302}, "η": {"r²SCAN": 0.78, "LAK": 0.84, "HSE06": 0.82}}, {"nucleus": "¹¹⁵In of atom 0", "is": "a metal with a share of the trapped electrons", "neighbours": "O at 2.10, 2.13, 2.16 and 2.24 Å; nearest metal In at 2.83 Å", "from_the_defect_Å": 2.65, "in_the_perfect_film": "O at 2.04, 2.06, 2.15, 2.17 and 2.17 Å; nearest metal Ga at 2.87 Å", "moved_from_there_Å": 0.35, "s_electrons_gained_in_r²SCAN": 0.08, "in_the_perfect_film_in_r²SCAN": {"C_Q_MHz": -122, "η": 0.37}, "C_Q_MHz": {"r²SCAN": 360, "LAK": 361, "HSE06": 383}, "η": {"r²SCAN": 0.07, "LAK": 0.11, "HSE06": 0.07}}], "other_atoms_within_4_Å": {"columns": "the atom (and its neighbours), its distance from the defect in Å, C_Q in MHz in the perfect film in r²SCAN, the same here in r²SCAN, LAK and HSE06, and η here in r²SCAN", "rows": ["O 100 (InGaZn) 2.35 5.26 4.43 4.09 4.61 0.69", "Zn 59 (4 O) 2.43 -33.5 23.7 24.0 23.9 0.31", "O 106 (In3) 2.72 6.24 6.11 5.65 6.40 0.48", "In 28 (6 O, was 5 O) 2.79 206 -280 -279 -295 0.88", "In 31 (5 O) 2.83 -126 111 111 119 0.91", "O 98 (In3, was In3Zn) 2.91 -2.23 3.89 3.46 4.22 0.88", "O 136 (InGaZn) 3.03 4.69 2.99 2.79 3.16 0.62", "O 163 (In2Ga) 3.15 4.15 4.53 4.21 4.79 0.22", "O 139 (InGaZn, was In2Ga) 3.21 -3.62 3.98 -3.69 4.22 0.97", "Ga 34 (4 O) 3.39 16.3 -13.9 -14.1 -14.8 0.47", "Ga 36 (4 O) 3.57 18.1 10.4 10.5 10.7 0.41", "Zn 57 (4 O) 3.77 -13.9 -14.1 -14.3 -14.5 0.94", "O 151 (Ga3, was Ga3Zn) 3.80 2.73 4.25 3.96 4.44 0.39", "In 15 (5 O) 3.83 244 170 167 179 0.87", "O 140 (In3Zn) 3.97 2.62 -1.68 -1.49 -1.92 0.94", "O 122 (In2GaZn) 3.97 -3.31 -3.28 -3.06 -3.45 0.16"]}, "run_times": ["r²SCAN ground state, with core levels and field gradients, in VASP, 2 runs (168 to 169 atoms): 496 to 593 s each on 16 vCPUs (AMD EPYC, Intel Xeon).", "LAK ground state, with core levels and field gradients, in VASP (169 atoms): 1,087 s on 16 vCPUs (AMD EPYC).", "HSE06 ground state, with core levels and field gradients, in VASP (169 atoms): 3,209 s on 16 vCPUs (AMD EPYC)."]}